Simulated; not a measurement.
{"fragment": "CF3CCHC(CF3)O", "formula": "C5HOF6", "face": "θ-CuAl₂(001)", "about": "Part of a network of reactions for the thermal atomic layer deposition of CuAl2 on itself. The slab was cut from the crystal at rev-vdW-DF2's lattice (a = 6.044, c = 4.870 Å), and is 7.1 Å thick, with its lowest 55% of atoms held and Al outermost. In rev-vdW-DF2 it had the lowest surface energy of 29 endings of 9 low-index faces that aren't polar, each in its smallest cell, at chemical potentials midway between those of the film's equilibria with its two neighbouring solids. In rev-vdW-DF2's tests of this slab with Cl, CO and an adatom, a finer k-mesh than the energies' moved an energy of adsorption by up to 0.07 eV (5.8%), a wider cell (where the site was the same) by 0.02 eV (1.8%), and more held layers by 0.10 eV (8.0%), where the percentages are of those energies' mean size. The film is taken to be this form of the crystal, though it may grow in another, or be amorphous.", "method": "Plane-wave PAW DFT. rev-vdW-DF2 made the structures and vibrations, from starts that learned potentials proposed, and r²SCAN+rVV10, optB88-vdW and RPBE are single points on those structures. optB88-vdW is close kin to rev-vdW-DF2, so their agreement shows little, and RPBE has no dispersion, so it binds large fragments too weakly. A star marks what is adsorbed. Each fragment is alone in its cell on a clean face, where a film that grows is crowded and rough. Energies are electronic, with no zero-point energy unless they say so. The slab is Al80Cu30, with its lowest 60 atoms held, in a cell of 1.83 nm² by 25 Å, with a dipole correction. Its k-mesh is 2×2 shifted for structures and 3×3 for energies, which are extrapolated from a Gaussian smearing of 0.2 eV. Each energy had a search for lower electronic states. rev-vdW-DF2's also tested for a magnet, and the other methods have spin only where it found one. Free molecules and solids were relaxed in rev-vdW-DF2 too, in cells and meshes of their own, and each method has one cutoff for them and the slab. Atoms count as bonded within 1.22 times the sum of their covalent radii plus 0.1 Å, and hollows of different stacking aren't told apart. Wavenumbers are with the slab held still, so by the reduced mass the stretch of a bond to one of its atoms is too low, by up to about half where that atom is much the lighter.", "search": "The learned potential PET-MAD relaxed 112 starts, which were made by docking it at random sites. It then tried 96 changes to the lowest. Another learned potential relaxed 144 more starts. DFT relaxed 4 of the proposed structures.", "known_errors": ["Against 9 binding energies of H, O and small molecules on Ru, Rh and Ir, derived from measurements, the mean absolute error was 0.33 eV (29% of the mean size) in rev-vdW-DF2, 0.49 (43%) in r²SCAN+rVV10, 0.33 (29%) in optB88-vdW and 0.29 (25%) in RPBE. In rev-vdW-DF2, all of them were too strong. RPBE's error is mostly that of NH₃ and two alkanes, which it binds too weakly or not at all. In rev-vdW-DF2, 7 differences between them of over 0.2 eV (0.61 on average) were 25% off, and 100% had the right sign. So rev-vdW-DF2 missed our pass mark (0.2 eV and 25%, with differences under 50% off and 85% right in sign). Trends between faces are barely tested. No measured case had a halogen, a precursor or a large ligand, or was on Mo or a compound.", "A random 75 early fragments were searched again, about three times as hard and from another seed. In rev-vdW-DF2 that found a state over 0.1 eV lower (3% of a mean formation energy) in 6 of them, by at most 0.8 eV. The larger ones among them had had about 50 to 65 starts on PET-MAD, where later ones have 112."], "first_starts_that_became_something_else_on_PET-MAD": {"CF2CCHC(CF3)O* + F*": 62, "CF2CCHC(CF2)O* + 2 F*": 13, "CF3CCHC(CF2)O* + F*": 4, "cyclo[C(O)CF2CH(CCF2)]* + 2 F*": 2, "others": 6}, "formation_energy_eV": {"reaction": "H2O(g) + 5 CH4(g) + 6 HF(g) → CF3CCHC(CF3)O* + 13.5 H2(g)", "rev-vdW-DF2": 7.12, "r²SCAN+rVV10": 7.72, "optB88-vdW": 6.63, "RPBE": 9.79, "range": "3.16 eV, 40% of their mean size (1.09 eV without RPBE)", "signs": "agree"}, "in_rev-vdW-DF2": {"bonded": "O to 2 Al; C to 1 Al (×2)", "bonds_to_the_slab_Å": {"O1–Al(s)": [1.88, 1.99], "C2–Al(s)": [2.08], "C5–Al(s)": [2.02]}, "own_bonds_Å": {"O1–C2": 1.5, "C2–C3": 1.5, "C3–C5": 1.35, "C5–C6": 1.5, "C6–F7": 1.38, "C6–F8": 1.37, "C6–F9": 1.36, "C2–C10": 1.52, "C10–F11": 1.36, "C10–F12": 1.35, "C10–F13": 1.37}, "bader_charge_e": -2.58, "bader_charges_e": {"O1": -1.39, "C2": -0.13, "C3": -0.03, "C5": -0.58, "C6": 1.64, "F7": -0.65, "F8": -0.64, "F9": -0.63, "C10": 1.68, "F11": -0.62, "F12": -0.63, "F13": -0.67}, "work_function_eV": {"clean": 4.06, "with_it": 4.5}, "largest_move_of_a_slab_atom_Å": 0.78, "poses_and_their_eV_above_it_on_the_structures_mesh": [["O to 2 Al; C to 1 Al (×2)", 0.0], ["O to 1 Al; C to 1 Al; C to 2 Al", 0.03], ["O to 2 Al; C to 1 Al (×2)", 0.03]], "structure_Å": "O1 0.00 0.00 1.30; C2 0.88 -0.99 2.00; C3 0.07 -2.00 2.76; H4 0.06 -1.86 3.85; C5 -0.65 -3.02 2.24; C6 -1.42 -3.85 3.21; F7 -2.76 -3.90 2.88; F8 -0.99 -5.15 3.21; F9 -1.38 -3.45 4.51; C10 1.67 -0.19 3.02; F11 0.91 0.34 4.01; F12 2.61 -0.97 3.61; F13 2.32 0.88 2.46; Al(s) 0.84 1.45 0.22; Al(s) -1.31 -0.47 0.04; Al(s) 1.95 -1.67 0.36; Al(s) -0.76 -3.61 0.31"}, "doubts": ["Some of these results are doubtful; see the notes after them."], "notes_on_the_results": {"doubts": ["It moves an atom of the slab by 0.78 Å, so it doesn't simply lie on the face as that was cut.", "In DFT 1 of its 4 starts didn't stay whole, and the lowest of those became CF2CCHC(CF3)O* + F*, so this minimum may be a high and short-lived one, whose energy is no guide to how strongly the face binds it."]}, "run_times": ["a search for a fragment's poses with the learned potential PET-MAD (123 atoms): 1,741 s on 16 vCPUs (AMD EPYC).", "relaxations with a learned potential, and not DFT (123 atoms): 39 s on one shared H100.", "rev-vdW-DF2 relaxation of a slab, 5 runs (110 to 123 atoms): 31 to 766 s each on 16 vCPUs (AMD EPYC).", "rev-vdW-DF2 single point on a slab, with a search for lower electronic states, 4 runs (110 to 123 atoms): 31 to 372 s each on 16 vCPUs (AMD EPYC).", "r²SCAN+rVV10 single point on a slab, with a search for lower electronic states, 2 runs (110 to 123 atoms): 165 to 194 s each on 16 vCPUs (AMD EPYC).", "optB88-vdW single point on a slab, with a search for lower electronic states, 2 runs (110 to 123 atoms): 66 to 97 s each on 16 vCPUs (AMD EPYC).", "RPBE single point on a slab, with a search for lower electronic states, 2 runs (110 to 123 atoms): 41 to 58 s each on 16 vCPUs (AMD EPYC).", "rev-vdW-DF2 force constants of an adsorbate by finite differences in the DFT code, 3 runs (123 atoms): 712 to 811 s each on 16 vCPUs (AMD EPYC)."]}